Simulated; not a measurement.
{"formula": "NdCo2B2", "space_group": "I4/mmm", "property": "surface energy and work function", "of": {"face": "(0 0 1)", "terminations": ["Nd, with B at 1.64 Å beneath it as cut", "B, with 2 Co at 0.85 Å beneath it as cut"]}, "method": {"name": "r²SCAN on a slab", "program": "our DFT code", "known_error": "In our r²SCAN tests, work functions were 0.2 eV too low on average and up to 0.7 (37 faces of 16 crystals), and five elements' mean surface energies within 21% of measurement; compounds' are untested."}, "notes": ["The slab has no spin, so any moment that Co would take up at the face is left out.", "The surface stress is rough: in our test on one face of a metal, it went from 0.8 to 1.9 N/m with the mesh and the thickness.", "The slab's two sides differ, so its energy and stress are their means, and any pair of numbers is in the order of the terminations.", "The slab is bare and stoichiometric. A learned potential (PET-OMat) chose its cut and starting positions, from which r²SCAN relaxed it, with its middle held. A reconstruction may have been missed, and no other thickness was tried.", "The remaining notes are on the crystal's structure and ground state.", "Nd is calculated as trivalent, with its 4f electrons held in the core, so their moment and levels are left out. Its PAW file is pslibrary's, regenerated with an added f projector that was set by agreement with VASP."], "caution": "Some of these results are doubtful; see the notes after them.", "structure": {"cell": {"a": 3.564, "c": 9.954}, "sites": [["Nd", "2a", 0, 0, 0], ["Co", "4d", 0, 0.5, 0.25], ["B", "4e", 0, 0, 0.3352]], "relaxed_in": "r²SCAN", "starting_structure": "a calculated one from the Materials Project", "slab": {"atoms": 15, "thickness_A": 14.9, "surface_cell": {"a": 3.56, "b": 3.56, "gamma": 90.0}}}, "values": {"mean_surface_energy_J_per_m2": 1.85, "work_function_eV": [3.08, 5.48], "mean_tensile_surface_stress_averaged_over_directions_N_per_m": 0.1, "outer_atoms_move_out_from_slab_middle_A": [{"Nd": -0.18}, {"B": -0.2}]}, "ground_state": {"method": "r²SCAN", "program": "our DFT code", "energy_above_hull_meV_per_atom": 0, "magnetic_order_without_4f_moments": "none"}, "notes_on_the_results": {"notes": ["Those differ slightly, which adds to the error of any difference between the runs, and can by itself fail a check.", "The cut breaks 31.5 Nd–B (3.01 Å) and 31.5 Nd–Co (3.06 Å) bonds per nm², besides 7.9 Nd–B (3.34 Å) contacts, for the two new faces together.", "Another cut of this face gives 1.82 J/m².", "The remaining notes are on the crystal's structure and ground state.", "Learned potentials relaxed some other structures of this formula and put them higher, and DFT didn't calculate them, so one may still be lower."]}, "run_times": {"this_property": ["The learned potential PET-OMat, first guess at the structure, which DFT may not use (5 atoms): 8 s on 4 vCPUs (Intel Xeon).", "The learned potential PET-OMat, screening and relaxations of candidate slabs, 3 runs (at most 112 atoms): from 44 s (1 face) to 3.0 min (12 faces) on 16 vCPUs (AMD EPYC), summing to 4.6 min.", "Our DFT code, r²SCAN relaxation in a fixed cell, 3 runs (cell with vacuum): from 33 s (15 atoms, 121 k-points, 4 steps) to 8.4 min (30 atoms, 55 k-points, 5 steps) on 4 vCPUs, summing to 12 min.", "Our DFT code, r²SCAN relaxation in a fixed cell (25 atoms, 121 k-points, cell with vacuum, 6 steps): 43 s on 16 vCPUs (AMD EPYC).", "Our DFT code, r²SCAN single point, 6 runs: from 20 s (5 atoms, 3,584 k-points) to 5.4 min (30 atoms, 128 k-points, cell with vacuum) on 4 vCPUs, summing to 9.8 min.", "Our DFT code, r²SCAN single point (25 atoms, 256 k-points, cell with vacuum): 52 s on 16 vCPUs (AMD EPYC).", "Our DFT code, r²SCAN single point (30 atoms, 121 k-points, cell with vacuum): 3.9 min on 4 vCPUs (Intel Xeon 6975P-C).", "Together these used 3.4 vCPU-hours.", "These runs were for 4 cuts of its faces together."]}}